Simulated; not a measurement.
{"formula": "Ni3Sb2Te2", "space_group": "C2/m", "property": "orbital make-up of the electronic states", "method": {"name": "r²SCAN, with Löwdin's projections of the states", "program": "our DFT code", "known_error": "In our tests on 61 crystals, our DFT code and VASP agreed within 0.05 eV on a centre and 1 point on a share nine times in ten, but another choice of orbitals often changes a share by 10 to 60% of itself, and typically moves a centre by 0.1 eV, or by 0.3 for an early metal's d and 0.7 for a metal's p."}, "notes": ["Our DFT code projects the states on free atoms' orbitals, made orthogonal by Löwdin's method, and our own script averages over energy, so counts and shares are approximate.", "A shell's centre is the mean energy of the middle 80% of its filled states, over all its element's atoms, and its marks are the means around their 10% and 90% points. Its count includes its share of the bonds, so a formally empty shell has one too.", "Energies are from the Fermi level, and states are counted down to −12 eV, or −17 for Sb 5s, Sb 5p, Te 5s and Te 5p. A shell may have gaps between its marks, so its centre is a mean and needn't be a level. Weight in a distant band can pull a mark far out, and the centre too.", "Densities of states are of both spins, and are converged to about 5%, except beside narrow peaks and in dips. Those at the Fermi level are averaged over about 0.1 eV, so beside a steep edge they take in its tail.", "The rest of the states lies in shells that aren't named, such as most elements' outer s, or in no orbital, as between the atoms. Most metals' empty p shells aren't projected on, so their neighbours' counts and shares take in part of that weight.", "These states are calculated without spin–orbit coupling, which would split Sb 5p and Te 5p."], "values": {"filled_shells": {"Ni 3d": {"electrons_per_atom": 8.9, "centre_eV": -2.3, "lower_mark_eV": -3.9, "upper_mark_eV": -1.1}, "Sb 5s": {"electrons_per_atom": 1.8, "centre_eV": -9.69, "lower_mark_eV": -11.6, "upper_mark_eV": -4.3}, "Sb 5p": {"electrons_per_atom": 3.4, "centre_eV": -3.75, "lower_mark_eV": -7.2, "upper_mark_eV": -0.9}, "Te 5s": {"electrons_per_atom": 1.9, "centre_eV": -12.12, "lower_mark_eV": -13.5, "upper_mark_eV": -6.8}, "Te 5p": {"electrons_per_atom": 4.2, "centre_eV": -4.1, "lower_mark_eV": -6.5, "upper_mark_eV": -1.2}}, "states_at_the_fermi_level_per_eV_per_atom": 0.55, "mean_states_per_eV_per_atom_in_ranges_from_the_fermi_level": {"−1.5 to 0 eV": 0.68, "−0.3 to 0 eV": 0.53, "0 to 0.3 eV": 0.51, "0 to 1.5 eV": 0.5}, "shares_at_the_fermi_level_percent": {"Ni 3d": 45, "Te 5p": 23, "Sb 5p": 20, "Sb 5s": 5, "Te 5s": 2, "the rest": 5}, "states_at_the_fermi_level_per_eV_per_atom_of_its_element": {"Ni 3d": 0.58, "Sb 5s": 0.094, "Sb 5p": 0.39, "Te 5s": 0.045, "Te 5p": 0.45}}, "structure": {"cell": {"a": 12.256, "b": 3.952, "c": 6.72, "beta": 122.25}, "sites": [["Ni", "2a", 0, 0, 0], ["Ni", "4i", 0.2565, 0, 0.2686], ["Sb", "4i", 0.3646, 0, 0.025], ["Te", "4i", 0.1218, 0, 0.4633]], "relaxed_in": "r²SCAN", "starting_structure": "a calculated one from the Alexandria database"}, "ground_state": {"method": "r²SCAN", "program": "our DFT code", "energy_above_hull_meV_per_atom": 61, "magnetic_order": "none"}, "notes_on_the_results": {"notes": ["Within 1.5 eV of the Fermi level the density of states, per eV and atom and averaged over about 0.1 eV, is highest (1.15) at the lower end of that range. Within 1.5 eV of the Fermi level it is lowest (0.45) at the upper end of that range."]}, "run_times": {"this_property": ["Our DFT code, r²SCAN single point with density of states (7 atoms, 10×10×10 k-mesh, 19×19×19 k-mesh for the density of states): 2.0 min on 16 vCPUs (Intel Xeon)."]}}